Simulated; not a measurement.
{"formula": "C8H8K2O8Zn", "space_group": "C2/c", "property": "band gap under pressure", "method": {"name": "r²SCAN+rVV10, from cells of slightly less and more volume with the shape and atoms relaxed, at 0 K", "program": "dft", "known_error": "In our tests of r²SCAN on nine mostly stiff crystals without moments, the gap's dE/d ln V was on average 1.0 eV from the measured one and its dE/dP 7 meV per GPa, though a soft crystal's error per GPa can be many times that."}, "notes": ["The remaining notes are on the crystal's structure and ground state.", "The gap in r²SCAN+rVV10 is typically 20 to 30% too narrow, by our tests."], "caution": "Some of these results are doubtful; see the notes after them.", "structure": {"cell": {"a": 9.197, "b": 21.076, "c": 7.4, "beta": 124.32}, "sites": [["K", "4e", 0, 0.0338, 0.25], ["K", "4e", 0, 0.4511, 0.25], ["Zn", "4e", 0, 0.8621, 0.25], ["H", "8f", 0.1108, 0.3574, 1.0013], ["H", "8f", 0.121, 0.3018, 0.4721], ["H", "8f", 0.1588, 0.3119, 0.8434], ["H", "8f", 0.1659, 0.2075, 0.2969], ["C", "8f", 0.0963, 0.356, 0.8443], ["C", "8f", 0.1773, 0.1728, 0.5729], ["C", "8f", 0.199, 0.4116, 0.8396], ["C", "8f", 0.2482, 0.2151, 0.4745], ["O", "8f", 0.09, 0.1997, 0.6379], ["O", "8f", 0.1344, 0.446, 0.6754], ["O", "8f", 0.1451, 0.0783, 0.9888], ["O", "8f", 0.2048, 0.1145, 0.5849]], "relaxed_in": "r²SCAN+rVV10", "starting_structure": "a measured one from the Crystallography Open Database"}, "values": {"gap_slope_with_pressure_meV_per_GPa": 17.3, "gap_slope_with_log_volume_eV": -0.43, "least_direct_gap_slope_with_log_volume_eV": -0.36, "hydrostatic_bulk_modulus_GPa": 24.8}, "ground_state": {"method": "r²SCAN+rVV10", "program": "dft", "energy_above_hull_meV_per_atom": 89, "band_gap_eV": 5.22, "magnetic_order": "none"}, "notes_on_the_results": {"notes": ["With 2% less and more volume (steps of 0.02 in ln V), and the shape and atoms relaxed, the pressure changes by +0.52 and −0.47 GPa, which is a bulk modulus of 24.8 GPa. Each 1% of volume changes a by 0.13%, b by 0.84% and c by −0.16%, and the angles too.", "The r²SCAN+rVV10 gap changes by +10 meV when squeezed and by −7 meV when stretched, so dE/d ln V is −0.43 eV and dE/dP is 17.3 meV per GPa.", "The least direct gap changes by +8 meV when squeezed and by −6 meV when stretched, so its dE/d ln V is −0.36 eV and its dE/dP is 14.4 meV per GPa.", "Its elastic constants didn't settle whether the structure is mechanically stable, and these results are for it with its symmetry kept.", "A slope of under 1 eV in the volume is within the method's error, so even its sign is unsure."]}, "run_times": {"this_property": ["r²SCAN+rVV10 relaxation in a fixed cell, 9 runs (54 atoms, 72 k-points): from 22 s (5 steps) to 2.8 min (7 steps) on 16 vCPUs, summing to 14 min.", "r²SCAN+rVV10 single point with band energies, 3 runs (54 atoms, 20 k-points): from 12 s (bands at 41 k-points) to 28 s (bands at 30 k-points) on 16 vCPUs, summing to 59 s.", "Together these used 3.9 vCPU-hours."]}}